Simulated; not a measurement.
{"formula": "CaNi12P6", "space_group": "R-3m", "property": "plasma frequency and Fermi velocity", "method": {"name": "r²SCAN", "program": "The DFT code and BoltzTraP2 26.3.1", "known_error": "In our tests on 28 metals, its plasma frequencies missed the measured ones by 13% in the median and were mostly too high, most of all in the magnets Fe and FeSn, at 1.7 and 2.6 times the measured."}, "notes": ["BoltzTraP2 interpolated the bands from 288 irreducible k-points. The sums over the Fermi surface are at 300 K, without spin–orbit coupling. The plasma frequency is Drude's, unscreened. All electrons are taken to have one mean free path λ, which isn't calculated. Correlations that make electrons heavier are left out."], "values": {"plasma_frequency_eV": 2.17, "rms_fermi_velocity_1e5_m_per_s": 1.89, "resistivity_times_mean_free_path_1e-16_ohm_m2": 22.7, "lowest_plasma_frequency_eV": 2.16, "highest_plasma_frequency_eV": 2.2, "resistivity_times_mean_free_path_along_best_axis_1e-16_ohm_m2": 22.2, "resistivity_times_mean_free_path_along_worst_axis_1e-16_ohm_m2": 23.0}, "structure": {"cell": {"a": 10.117, "c": 8.068}, "sites": [["Ca", "3a", 0, 0, 0], ["Ni", "18g", 0.3699, 0, 0.5], ["Ni", "18h", 0.094, 0.906, 0.3677], ["P", "18h", 0.1441, 0.8559, 0.6219]], "relaxed_in": "r²SCAN", "starting_structure": "a calculated one from the Alexandria database"}, "ground_state": {"method": "r²SCAN", "program": "dft", "energy_above_hull_meV_per_atom": 98, "magnetic_order": "none"}, "notes_on_the_results": {"notes": ["The plasma frequency is 2.16 eV in the ab plane and 2.20 along c, with a root mean square of 2.17. On their own k-mesh, these sums have 0.63 states per eV and atom at the Fermi level.", "The resistivity times λ is 23.0 × 10⁻¹⁶ Ω m² in the ab plane and 22.2 along c, with a harmonic mean of 22.7."]}, "run_times": {"this_property": ["r²SCAN single point with band energies, 5 runs (19 atoms, 6×6×6 k-mesh): from 15 s (bands at 44 k-points) to 66 s (bands at 320 k-points) on 16 vCPUs (Intel Xeon), summing to 3.2 min.", "BoltzTraP2, band interpolation and Boltzmann transport, 3 runs (19 atoms, 7 bands): from 3 s (116 irreducible k-points) to 6 s (288 irreducible k-points) on 4 vCPUs (AMD EPYC), summing to 13 s.", "Together these used 52 vCPU-minutes."]}}